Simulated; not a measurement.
{"formula": "SrGa2S4", "space_group": "Fddd", "property": "relaxed structure and ground state", "method": {"name": "PBE+D3", "program": "dft", "in_general": "The crystal is relaxed with density functional theory in a plane-wave PAW code, using PBE+D3, with spin. That is PBE, a GGA functional, with the D3(BJ) correction for dispersion forces. DFT starts from a learned potential's guess (PET-MAD or PET-OMat) where that lies near the starting structure, and from the starting structure too where the guess goes far. A few collinear magnetic orders are tried wherever a moment survives, and the relaxation keeps the starting symmetry unless such an order lowers it. All this is at 0 K, for perfectly ordered crystals, without zero-point energy, spin–orbit coupling or a Hubbard U."}, "structure": {"origin_choice": 2, "cell": {"a": 12.199, "b": 20.454, "c": 20.723}, "sites": [["Sr", "8a", 0.125, 0.125, 0.125], ["Sr", "8b", 0.125, 0.125, 0.625], ["Sr", "16g", 0.125, 0.125, 0.3731], ["Ga", "32h", 0.0857, 0.304, 0.2498], ["Ga", "32h", 0.1238, 0.2622, 0.7505], ["S", "32h", 0.001, 0, 0.9161], ["S", "32h", 0.0012, 0.2503, 0.6664], ["S", "32h", 0.0029, 0.3442, 0.4989], ["S", "32h", 0.0154, 0.0798, 0.7511]], "relaxed_in": "PBE+D3", "starting_structure": "a calculated one from the Materials Project", "before_relaxation": {"space_group": "Fddd", "origin_choice": 2, "cell": {"a": 12.242, "b": 20.575, "c": 20.993}, "sites": [["Sr", "8a", 0.125, 0.125, 0.125], ["Sr", "8b", 0.125, 0.125, 0.625], ["Sr", "16g", 0.125, 0.125, 0.3733], ["Ga", "32h", 0.0857, 0.3034, 0.2499], ["Ga", "32h", 0.1235, 0.2628, 0.7504], ["S", "32h", 0.001, 0, 0.9179], ["S", "32h", 0.0011, 0.2503, 0.6683], ["S", "32h", 0.0061, 0.3452, 0.499], ["S", "32h", 0.0149, 0.0772, 0.751]]}}, "values": {"volume_Å3_per_atom": 23.08, "density_g_per_cm3": 3.65, "formation_energy_eV_per_atom": -1.238, "band_gap_eV": 2.85, "least_direct_gap_eV": 2.86, "magnetic_order": "none"}, "notes_on_the_results": {"notes": ["Relaxed SrGa₂S₄: space group Fddd, 56 atoms in the primitive cell, 23.08 Å³ per atom, 3.65 g/cm³", "Neighbours: Sr1, Sr2 and Sr3 have 8 S at 3.07 to 3.11 Å. Ga1 and Ga2 have 4 S at 2.25 to 2.32 Å [GaS₄, with angles of 97 to 124°]. S1 and S2 have 2 Ga at 2.31 Å (82 to 83° apart) and 2 Sr at 3.08 to 3.11 Å. S3 and S4 have 2 Ga at 2.25 to 2.32 Å (112° apart) and 2 Sr at 3.07 to 3.08 Å. The shortest Ga–Ga distance is 3.04 Å and Sr–Ga 3.83 Å.", "Formation energy: −1.238 eV per atom, from fcc Sr (space group Fm-3m), α-Ga (space group Cmce) and orthorhombic S₈ (space group Fddd).", "Magnetism: no moments survive from a start with parallel spins.", "Band gap (PBE+D3): 2.85 eV, indirect, from a point near k = (0, 0.71, 0) to a point near k = (0, 0.36, 0). At their nearest, the two edges' k-points lie 0.11 Å⁻¹ apart. The least direct gap is 2.86 eV, at a point near k = (0, 0.44, 0). Here k is in the reciprocal axes of the conventional cell."]}, "run_times": {"this_calculation": ["The learned potential PET-MAD, first guess at the structure, which DFT may not use (56 atoms): 9 s on 4 vCPUs (AMD EPYC).", "PBE+D3 single point, 2 runs (56 atoms): 19 s (2×2×2 k-mesh, spin-polarised) and 22 s (32 k-points) on 16 vCPUs (AMD EPYC).", "PBE+D3 relaxation (56 atoms, 2×2×2 k-mesh, 6 steps): 15 s on 16 vCPUs (AMD EPYC).", "PBE+D3 single point with band energies, 2 runs (56 atoms, 2×2×2 k-mesh): 24 s (bands at 23 k-points) and 34 s (bands at 35 k-points) on 16 vCPUs (AMD EPYC).", "s-dftd3, D3 dispersion energies at several volumes (56 atoms): 1 s on 4 vCPUs (AMD EPYC).", "Together these used 31 vCPU-minutes."]}}